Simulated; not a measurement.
{"formula": "SrZnF4", "space_group": "I4_1/a", "property": "point defect", "of": {"defect": "interstitial Zn"}, "method": {"name": "DD-RSH-CAM supercell at one k-point, with the atoms held where r²SCAN left them after a search in PBEsol, and corrected for its size", "program": "VASP 6.6.1, with our DFT code for the band gap and the permittivities, and pydefect 0.10.1 for the correction"}, "notes": ["Charges from +2 to 0 were calculated, in a supercell of 60 atoms whose images lie 10.4 Å apart. There, at one mean-value k-point, away from Γ, VASP relaxed seven defect structures with PBEsol, and then, with r²SCAN, the best at each charge that the defect held. A relaxation stops, often at its first step in the second functional, once it is predicted to gain under 4 meV more in the first or 8 meV in the second, and that gain is counted. One that runs out of steps may have up to 50 meV left. The size correction (after Kumagai and Oba) uses a static permittivity of 8.0 to 11.6 by axis.", "Only its likeliest places were calculated, so a lower one may have been missed. Only the nearest neighbours are listed, so longer bonds may be left out.", "In our tests on seven alkali halides, DD-RSH-CAM's gap was within 0.45 eV of the measured one in five, and 0.8 and 1.3 eV too wide in the two fluorides. So this gap may be too wide, and levels may lie nearer one edge or both than is given.", "The remaining notes are on the crystal's structure and ground state.", "The gap of a halide in r²SCAN is typically 25 to 35% too narrow, by our tests."], "caution": "Some of these results are doubtful; see the notes after them.", "structure": {"origin_choice": 2, "cell": {"a": 5.445, "c": 11.635}, "sites": [["Sr", "4a", 0, 0.25, 0.125], ["Zn", "4b", 0, 0.25, 0.625], ["F", "16f", 0.1638, -0.0036, 0.7103]], "relaxed_in": "r²SCAN", "starting_structure": "a measured one from the Crystallography Open Database"}, "values": {"host_band_gap_eV": 11.85, "stable_charges": [2, 0], "further_charges_may_be_stable": true, "transition_levels": [{"charges": "+2/0", "above_valence_band_eV": 8.89, "below_conduction_band_eV": 2.96}]}, "ground_state": {"method": "r²SCAN", "program": "our DFT code", "energy_above_hull_meV_per_atom": 17, "magnetic_order": "none"}, "notes_on_the_results": {"notes": ["VASP then ran DD-RSH-CAM on three of the defect's structures and on the perfect cell, with the atoms held. Those are the states that were stable in r²SCAN or might become so, and the hybrid hasn't tested any other charge. The valence-band top is the perfect cell's highest level, moved by r²SCAN's step from its k-point to the true top, and the gap of 11.9 eV is DD-RSH-CAM's by our DFT code. DD-RSH-CAM's share of exact exchange falls from 100% at short range to 45% at long range, which is the inverse of the crystal's electronic permittivity, and is half way between at 0.3 Å.", "As the Fermi level rises through the gap, the defect's charge goes from +2 to 0. (+2/0) lies 8.89 eV above the valence-band top and 2.96 eV below the conduction-band bottom. It takes more than one electron at once (negative U), and there the charge +1 lies 0.78 eV higher. No negative state was found to be stable in the gap.", "Counting from the valence-band top, the study from r²SCAN's energies, in HSE06's gap of 7.6 eV, has (+2/0) at 5.38 eV. That puts (+2/0) 2.23 eV below HSE06's conduction-band bottom.", "At a charge of +2, it has 6 F at 1.96 to 2.09 Å, and one Zn atom has moved 0.8 Å away from it. At a charge of 0, it has 3 F at 2.01 to 2.13 Å and 1 Zn at 2.34 Å, and one F atom has moved 1.2 Å away from it.", "At a charge of 0, DD-RSH-CAM leaves a force of 0.7 eV/Å, net of any in the perfect cell, on an atom, so that state might gain up to some tenths of an eV by relaxing.", "No run was made at a negative charge, since the search stops where PBEsol shows no level of the defect's own for more electrons, so such a state isn't ruled out.", "Another form of this crystal is 2 meV per atom lower, so this one may be unstable to a distortion that this supercell can't hold."], "on_the_method": {"known_error": "This sort of defect wasn't checked systematically, but donors' levels deeper than 0.1 eV were 0.4 eV from measured ones on average, and anion vacancies' 0.2 eV."}}, "run_times": {"this_property": ["Our DFT code, r²SCAN DFPT permittivity and Born charges with their ground state (12 atoms, 75 k-points, further k-points of its own for the field's response): 8 s on 16 vCPUs (AMD EPYC).", "Our DFT code, RPA@r²SCAN dielectric matrix at one q-point with its ground state (12 atoms, 4 k-points, 720 empty bands, 150 eV screening cutoff): 15 s on 16 vCPUs (AMD EPYC).", "Our DFT code, DD-RSH-CAM single point (12 atoms, 32 k-points): 23 s on 16 vCPUs (AMD EPYC).", "Our DFT code, DD-RSH-CAM's screened stand-in single point with band energies (12 atoms, 32 k-points, bands at 1 k-point): 32 s on 16 vCPUs (AMD EPYC).", "Our DFT code, r²SCAN single point (12 atoms, 75 k-points): 8 s on 4 vCPUs (AMD EPYC).", "Our DFT code, HSE06 single point with band energies (12 atoms, 32 k-points, bands at 1 k-point): 25 s on 16 vCPUs (AMD EPYC).", "Our DFT code, r²SCAN single point with band energies (12 atoms, 128 k-points, bands at 4 k-points): 9 s on 4 vCPUs (AMD EPYC).", "Our DFT code, r²SCAN DFPT Γ-point phonons, permittivity and Born charges with their ground state (12 atoms, 75 k-points, further k-points of its own for the field's response): 16 s on 16 vCPUs (AMD EPYC).", "pydefect, finite-size charge corrections, 9 runs: 2 to 4 s each on 4 vCPUs (AMD EPYC), summing to 24 s.", "Its runs, timed or not, include those on the perfect crystal, and the semilocal search for the defect's structures."]}}